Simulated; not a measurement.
{"formula": "CaCoF5", "space_group": "P2_1/c", "property": "altermagnetism and spin splitting", "method": {"name": "r²SCAN+U (U = 2.3 eV on Co)", "program": "dft", "known_error": "Its classing of a given order agreed with a second analysis for all 137 antiferromagnets in our tests, so it is as sure as the calculated order and structure."}, "notes": ["The remaining notes are on the crystal's structure and ground state.", "In our tests on five chlorides and bromides, the gap in r²SCAN with a U was up to 1.5 eV too narrow. We have tested no fluoride, whose gap may be several eV too narrow.", "r²SCAN+U can choose the wrong magnetic order, or give one to a crystal that really has none."], "structure": {"cell": {"a": 5.488, "b": 9.962, "c": 7.569, "beta": 109.88}, "sites": [["Ca", "4e", 0.0322, 0.0212, 0.2576], ["Co", "4e", 0.3911, 0.2467, 0.5993], ["F", "4e", 0.1016, 0.1215, 0.555], ["F", "4e", 0.143, 0.114, 0.0034], ["F", "4e", 0.326, 0.64, 0.3606], ["F", "4e", 0.3474, 0.2001, 0.3376], ["F", "4e", 0.3876, 0.6049, 0.8086]], "relaxed_in": "r²SCAN+U (U = 2.3 eV on Co)", "starting_structure": "a calculated one from the Alexandria database"}, "values": {"is_altermagnet": false, "largest_spin_moment_within_a_sphere_μB": 3.11, "best_other_order_less_best_altermagnet_meV_per_magnetic_atom": -0.5}, "ground_state": {"method": "r²SCAN+U", "program": "dft", "energy_above_hull_meV_per_atom": 14, "magnetic_order": "antiferromagnetic"}, "notes_on_the_results": {"notes": ["In the calculated order, spins are opposed in all of the Co–Co pairs at 3.79 Å and in all at 5.39 Å. The real crystal's pattern can be another.", "It isn't an altermagnet, since an inversion takes one spin's atoms to the other's, which makes the two spins' bands the same at every k-point. Of the orders that were searched, the best altermagnet lies 0.5 meV per Co higher. That compares the best order of each sort on the structure and k-points of the search's rougher runs, and so leaves out what each gains by relaxing.", "The remaining notes are on the crystal's structure and ground state.", "The crystal lies 14 meV per atom above another structure of this formula, one from OQMD in space group C2/c."]}}